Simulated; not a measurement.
{"formula": "InAlP2", "space_group": "P-4m2", "property": "a dopant's or impurity's charge states, levels and formation energy", "of": {"defect": "Fe on Al's site"}, "series": ["Guests on Al's site in InAlP2 (P-4m2)", "Fe on Al's site in different crystals"], "results": {"r²SCAN": {"method": {"name": "r²SCAN supercell at one k-point, searched from several starting structures in PBEsol, corrected for its size, and set against HSE06's band edges, with the energies of the states that are stable or nearly so from a larger supercell of 96 atoms", "program": "VASP 6.6.1 for the supercells and the alignment of the band edges, and our DFT code for the host's permittivities, gap in HSE06 and competing phases, with our own scripts for the search, the relaxations and the size correction", "known_error": "As it's run here, against 45 measured levels of 3d metals on a site (19 in Si or Ge), this method was 0.21 eV off on average, or 17% of the gap (101% at worst), and mostly too high, where guessing mid-gap is 24% off. Any that it didn't find in the gap (8) count as at its edge. That missed our pass mark, since it often mistook the change from one guest to another. As it's run here, 30 levels of 3d metals were 0.19 eV from measured ones on average, or 22% of their mean depth, and mostly too high. Any that it didn't find in the gap (1) count as at its edge. The tests of the method as it's run here weren't blind: the calculation, and our rules for which values count, were refined after results on those cases had been seen, though nothing was fitted to them. With earlier builds and no larger supercell, a blind test passed our mark on 28 levels of Ti to Cu, nearly all in tetrahedral semiconductors, whose depths were 0.18 eV from measured ones on average (21% of the mean depth), though both in gaps of over 3.5 eV were 0.8 eV too high. Formation energies were checked only for 8 interstitial 3d metals in Si, and were 0.43 eV (16%) from measured ones on average, and mostly too low.", "formation_energies": "They are VASP's, all lowered by 0.03 eV, which is our DFT code's difference from it on single points at a charge of −1, each with its own elements. That is because VASP's PAW files here are lighter."}, "values": {"host_band_gap_in_HSE06_eV": 2.27, "stable_charges": [0, -1, -2], "transition_levels": [{"charges": "0/-1", "above_valence_band_eV": 1.11, "below_conduction_band_eV": 1.15}, {"charges": "-1/-2", "above_valence_band_eV": 2.17, "below_conduction_band_eV": 0.1}], "formation_energy_with_fermi_level_at_valence_band_top_eV": {"0": 1.42, "-1": 2.53, "-2": 4.7}, "formation_energy_with_fermi_level_in_mid_gap_eV": 1.4, "growth_for_these_energies": {"favours_the_defect": "most", "chemical_potentials_from_elements_at_0_K_eV": {"Fe": -0.14, "Al": -0.74}, "in_equilibrium_with": ["the phases into which the crystal would decompose, in its place", "solid FeP from the Materials Project", "solid AlP from the Materials Project"]}, "unpaired_electrons": {"0": 5, "-1": 4, "-2": 3}, "capture_of_a_carrier": {"charge_before": 0, "captures": "electron", "zero_phonon_line_eV": 1.15, "relaxation_energy_eV": 0.14, "mean_phonon_energy_meV": 35, "huang_rhys_factor": 4.1, "classical_barrier_to_nonradiative_capture_eV": 1.77, "emission_peak_if_radiative_eV": 1.01, "emission_width_at_300_K_eV": 0.22}}, "bader_charges": {"method": "Bader's partition of r²SCAN's density in our DFT code, on VASP's structures and spins, in units of e. They are usually much smaller than formal charges.", "by_the_cell's_charge": {"0": {"guest": 0.96, "atom_that_it_replaces": 2.2, "nearest_neighbours": [{"element": "P", "count": 4, "mean_charge": -1.28, "in_the_perfect_crystal": -1.58}]}, "−1": {"guest": 0.82, "atom_that_it_replaces": 2.2, "nearest_neighbours": [{"element": "P", "count": 4, "mean_charge": -1.33, "in_the_perfect_crystal": -1.58}]}, "−2": {"guest": 0.59, "atom_that_it_replaces": 2.2, "nearest_neighbours": [{"element": "P", "count": 4, "mean_charge": -1.32, "in_the_perfect_crystal": -1.58}]}}}, "second_code": {"method": "Our DFT code repeated the stable states in r²SCAN as single points on VASP's structures and spins, with its own PAW files and its own energies of the elements. It then searched each for a lower electronic state, with the spin free and the atoms held. The structures, the band edges, any change in a larger supercell and any hydrogen-like estimate are taken from the first calculation, so those aren't checked.", "levels_above_valence_band": {"(0/−1)": {"VASP_eV": 1.11, "dft_eV": 1.11, "difference_as_percent_of_the_gap": -0.3}, "(−1/−2)": {"VASP_eV": 2.17, "dft_eV": 2.18, "difference_as_percent_of_the_gap": 0.2}}, "formation_energy_from_the_elements_in_mid_gap": {"VASP_eV": 2.02, "dft_eV": 1.99, "difference_as_percent": -1.3}, "search_by_charge": {"0": "It found no state more than 0.05 eV lower.", "−1": "It found no state more than 0.05 eV lower.", "−2": "It found no state more than 0.05 eV lower."}}}, "HSE06": {"method": {"name": "HSE06 supercell at one k-point, with the atoms relaxed from where r²SCAN left them after a search in PBEsol, and corrected for its size, with r²SCAN's changes of energy in a larger supercell of 96 atoms", "program": "Our DFT code, after the semilocal runs in VASP 6.6.1, with our own scripts for the search, the relaxations and the size correction", "known_error": "As it's run here, against 45 measured levels of 3d metals on a site (19 in Si or Ge), this method was 0.18 eV off on average, or 16% of the gap (101% at worst), where guessing mid-gap is 24% off. Any that it didn't find in the gap (7) count as at its edge. That missed our pass mark, since it often mistook the change from one guest to another. As it's run here, 30 levels of 3d metals were 0.18 eV from measured ones on average, or 21% of their mean depth. Any that it didn't find in the gap (5) count as at its edge. The tests of the method as it's run here weren't blind: the calculation, and our rules for which values count, were refined after results on those cases had been seen, though nothing was fitted to them."}, "values": {"host_band_gap_eV": 2.27, "stable_charges": [0, -1], "transition_levels": [{"charges": "0/-1", "above_valence_band_eV": 0.74, "below_conduction_band_eV": 1.53}], "capture_of_a_carrier": {"charge_before": 0, "captures": "electron", "zero_phonon_line_eV": 1.53, "relaxation_energy_eV": 0.15, "mean_phonon_energy_meV": 39, "huang_rhys_factor": 3.7, "classical_barrier_to_nonradiative_capture_eV": 3.23, "emission_peak_if_radiative_eV": 1.38, "emission_width_at_300_K_eV": 0.22}}}, "DD-RSH-CAM": {"method": {"name": "DD-RSH-CAM supercell at one k-point, with the atoms relaxed from where r²SCAN left them after a search in PBEsol, and corrected for its size, with r²SCAN's changes of energy in a larger supercell of 96 atoms", "program": "Our DFT code, after the semilocal runs in VASP 6.6.1, with our own scripts for the search, the relaxations and the size correction", "known_error": "As it's run here, against 42 measured levels of 3d metals on a site (19 in Si or Ge), this method was 0.23 eV off on average, or 19% of the gap (89% at worst), where guessing mid-gap is 24% off. Any that it didn't find in the gap (7) count as at its edge. That missed our pass mark, since it often mistook the change from one guest to another. It gave no value for 3 more. As it's run here, 27 levels of 3d metals were 0.44 eV from measured ones on average, or 51% of their mean depth. We count that as a miss. Any that it didn't find in the gap (7) count as at its edge. It gave no value for 3 more, which may be the harder ones. The tests of the method as it's run here weren't blind: the calculation, and our rules for which values count, were refined after results on those cases had been seen, though nothing was fitted to them."}, "values": {"host_band_gap_eV": 2.38, "stable_charges": [0, -1], "transition_levels": [{"charges": "0/-1", "above_valence_band_eV": 0.83, "below_conduction_band_eV": 1.54}], "capture_of_a_carrier": {"charge_before": 0, "captures": "electron", "zero_phonon_line_eV": 1.54, "relaxation_energy_eV": 0.18, "mean_phonon_energy_meV": 41, "huang_rhys_factor": 4.5, "classical_barrier_to_nonradiative_capture_eV": 2.55, "emission_peak_if_radiative_eV": 1.36, "emission_width_at_300_K_eV": 0.25}}}}, "formation_energy_from_the_elements_in_mid_gap": {"about": "The guest comes from its element at 0 K, and any atom that it replaces returns to its own, so no compound limits their chemical potentials. The Fermi level is in the middle of HSE06's gap, and each method has its own lowest charge there. The elements have r²SCAN's structures and magnetic orders in each method, but for weak moments and moves worth under 0.05 eV, and any change that r²SCAN found in a larger supercell is added in each. Unless it's noted otherwise, the r²SCAN and rev-vdW-DF2 values are VASP's, shifted by our DFT code's difference from it on single points in r²SCAN. The HSE06 value comes from the same code and supercells as its levels, with no dispersion forces. The rev-vdW-DF2 value comes from single points in VASP on r²SCAN's structures and spins, at each charge within 0.5 eV of the lowest in r²SCAN. HSE06's and rev-vdW-DF2's formation energies haven't been checked against measurements. HSE06's value rests on elemental Fe, and a hybrid is poorly suited to a magnetic metal.", "r²SCAN": {"program": "VASP, shifted towards our DFT code", "charge": -1, "energy_eV": 1.99}, "HSE06": {"program": "our DFT code", "charge": -1, "energy_eV": 1.3, "by_charge_with_fermi_level_at_valence_band_top_eV": {"0": 1.7, "−1": 2.44}}, "rev-vdW-DF2": {"program": "VASP, shifted towards our DFT code", "charge": -1, "energy_eV": 2.17}, "agreement": {"on_the_sign": "they agree", "spread_eV": 0.87, "spread_as_percent_of_the_mean_size": 48}}, "explaining_quantities": {"about": "These are for the first supercell, and the charges that came out stable, except those whose energy is only an estimate. Each functional relaxes from the last one's structure, and stops once it's predicted to gain under 8 meV more (16 in r²SCAN, after its first step), so distances may be a few hundredths of an Å off its own minimum, or still the last one's. One k-point can split bonds that should be equal, by as much as 6% for a soft centre in a narrow gap, and so a splitting of that size doesn't show a real distortion. A guest's move off its site may be false too. Orbitals are Kohn–Sham ones at the supercell's one k-point, which misses the band edges, and count from that functional's own valence-band top with no correction for the cell's charge, so they aren't transition levels. The nearest atoms needn't all be bonded.", "host_band_edges_on_r²SCAN's_structure_with_the_mean_potentials_aligned": {"r²SCAN": {"valence_band_top_eV": 0.0, "conduction_band_bottom_eV": 1.92}, "HSE06": {"valence_band_top_eV": -0.27, "conduction_band_bottom_eV": 2.0}}, "host_static_permittivity_in_r²SCAN_principal_values": [10.9, 10.9, 11.0], "r²SCAN": {"moments_and_shares": "within VASP's atomic spheres", "nearest_atoms_of_the_replaced_atom_Å": {"P": [2.39, 2.39, 2.39, 2.39]}, "by_charge": {"0": {"nearest_atoms_Å": {"P": [2.35, 2.35, 2.36, 2.36]}, "guest_off_its_site_Å": 0.0, "largest_move_of_a_host_atom_Å": 0.05, "the_cell's_moment_μB": 5, "moment_on_the_guest_μB": 3.59, "highest_filled_orbital": {"eV": -0.16, "percent_on_the_guest": 14}, "lowest_empty_orbital": {"eV": 0.94, "percent_on_the_guest": 90}}, "-1": {"nearest_atoms_Å": {"P": [2.35, 2.35, 2.36, 2.36]}, "guest_off_its_site_Å": 0.0, "largest_move_of_a_host_atom_Å": 0.05, "the_cell's_moment_μB": 4, "moment_on_the_guest_μB": 3.24, "highest_filled_orbital": {"eV": 0.78, "percent_on_the_guest": 90}, "lowest_empty_orbital": {"eV": 1.6, "percent_on_the_guest": 86}}, "-2": {"nearest_atoms_Å": {"P": [2.32, 2.33, 2.33, 2.34]}, "guest_off_its_site_Å": 0.01, "largest_move_of_a_host_atom_Å": 0.08, "the_cell's_moment_μB": 3, "moment_on_the_guest_μB": 2.63, "highest_filled_orbital": {"eV": 1.57, "percent_on_the_guest": 86}, "lowest_empty_orbital": {"eV": 2.26, "percent_on_the_guest": 6}}}}, "HSE06": {"moments_and_shares": "Hirshfeld's and Voronoi's, in our DFT code", "nearest_atoms_of_the_replaced_atom_Å": {"P": [2.39, 2.39, 2.39, 2.39]}, "by_charge": {"0": {"nearest_atoms_Å": {"P": [2.38, 2.38, 2.38, 2.38]}, "guest_off_its_site_Å": 0.01, "largest_move_of_a_host_atom_Å": 0.02, "the_cell's_moment_μB": 5, "moment_on_the_guest_μB": 3.88, "highest_filled_orbital": {"eV": -0.3, "percent_on_the_guest": 4}, "lowest_empty_orbital": {"eV": 1.68, "percent_on_the_guest": 58}}, "-1": {"nearest_atoms_Å": {"P": [2.4, 2.4, 2.4, 2.4]}, "guest_off_its_site_Å": 0.0, "largest_move_of_a_host_atom_Å": 0.04, "the_cell's_moment_μB": 4, "moment_on_the_guest_μB": 3.52, "highest_filled_orbital": {"eV": -0.09, "percent_on_the_guest": 8}, "lowest_empty_orbital": {"eV": 2.6, "percent_on_the_guest": 7}}}}, "DD-RSH-CAM": {"moments_and_shares": "Hirshfeld's and Voronoi's, in our DFT code", "nearest_atoms_of_the_replaced_atom_Å": {"P": [2.39, 2.39, 2.39, 2.39]}, "by_charge": {"0": {"nearest_atoms_Å": {"P": [2.41, 2.41, 2.41, 2.41]}, "guest_off_its_site_Å": 0.01, "largest_move_of_a_host_atom_Å": 0.03, "the_cell's_moment_μB": 5, "moment_on_the_guest_μB": 4.27, "highest_filled_orbital": {"eV": -0.35, "percent_on_the_guest": 2}, "lowest_empty_orbital": {"eV": 2.32, "percent_on_the_guest": 52}}, "-1": {"nearest_atoms_Å": {"P": [2.46, 2.46, 2.46, 2.46]}, "guest_off_its_site_Å": 0.0, "largest_move_of_a_host_atom_Å": 0.08, "the_cell's_moment_μB": 4, "moment_on_the_guest_μB": 3.75, "highest_filled_orbital": {"eV": -0.18, "percent_on_the_guest": 4}, "lowest_empty_orbital": {"eV": 2.73, "percent_on_the_guest": 2}}}}}, "structure": {"host": {"relaxed_in": "r²SCAN", "relaxed_by": "our DFT code", "cell": {"a": 4.016, "c": 5.694}, "sites": [["In", "1a", 0, 0, 0], ["Al", "1c", 0.5, 0.5, 0.5], ["P", "2g", 0, 0.5, 0.2724]], "starting_structure": "a calculated one, made by putting other elements into a structure from the Materials Project or the Crystallography Open Database and relaxing it with the learned potential PET-OMat"}, "defect_in_r²SCAN": {"supercell_vectors_Å": [[-4.016, -8.033, -5.694], [4.016, -8.033, 5.694], [-8.033, 4.016, 5.694]], "the_16_nearest_atoms_from_the_guest_by_charge_Å": {"0": [["P", 1.98, 0.0, -1.26], ["P", -1.98, 0.01, -1.26], ["P", 0.0, 1.99, 1.26], ["P", 0.0, -1.99, 1.26], ["In", -2.0, -2.0, -2.84], ["In", 2.01, -2.0, -2.83], ["In", 2.01, -2.01, 2.83], ["In", 2.01, 2.01, -2.83], ["In", 2.0, 2.01, 2.84], ["In", -2.0, -2.01, 2.84], ["In", -2.0, 2.0, -2.84], ["In", -2.0, 2.01, 2.84], ["Al", -4.02, 0.0, 0.01], ["Al", 4.02, 0.0, 0.0], ["Al", 0.0, -4.02, 0.0], ["Al", 0.0, 4.02, 0.0]], "-1": [["P", 1.99, 0.01, -1.25], ["P", -2.0, 0.0, -1.25], ["P", -0.01, -1.99, 1.25], ["P", 0.01, 2.0, 1.25], ["In", 2.02, -1.98, -2.81], ["In", -2.01, 1.98, -2.82], ["In", 1.98, -2.01, 2.82], ["In", -1.98, 2.01, 2.82], ["In", -2.02, -1.98, -2.82], ["In", 2.02, 1.98, -2.82], ["In", -1.98, -2.02, 2.83], ["In", 1.98, 2.02, 2.83], ["Al", -0.01, 4.01, 0.02], ["Al", 0.0, -4.01, 0.02], ["Al", -4.01, 0.0, -0.01], ["Al", 4.02, 0.0, -0.02]], "-2": [["P", 0.0, -1.97, 1.24], ["P", 0.0, 1.97, 1.24], ["P", 1.97, 0.0, -1.24], ["P", -1.98, 0.01, -1.25], ["In", -1.95, -2.02, 2.81], ["In", -2.04, -1.95, -2.8], ["In", 2.02, 1.95, -2.81], ["In", -1.95, 2.03, 2.81], ["In", 1.95, -2.03, 2.82], ["In", 2.04, -1.95, -2.82], ["In", -2.03, 1.96, -2.81], ["In", 1.94, 2.05, 2.82], ["Al", 0.0, -3.99, 0.05], ["Al", -0.02, 3.99, 0.05], ["Al", 4.0, 0.01, -0.04], ["Al", -4.0, 0.0, -0.05]]}}}, "notes": {"on all the methods": ["Charges from +3 to −3 were calculated, in a supercell of 48 atoms whose images lie 10.6 Å apart. There, at one mean-value k-point, away from Γ, VASP relaxed 56 defect structures with PBEsol, and then, with r²SCAN, the best at each charge that the defect held. A relaxation stops, often at its first step in the second functional, once it is predicted to gain under 4 meV more in the first or 8 meV in the second (16 after its first step), and that gain is counted. One that runs out of steps may have up to 50 meV left. The size correction (after Kumagai and Oba) uses a static permittivity of 10.9 to 11.0 by axis. Of the structures in PBEsol, 20 began from random distortions, at charges of +2, +1, 0, −1 and −2. Where PBEsol left other forms near the best there, the lowest few were relaxed in r²SCAN too. That stage found no clearly lower state that is counted.", "Only the nearest neighbours are listed, so longer bonds may be left out.", "Every value leaves out spin–orbit coupling, which in r²SCAN narrows the host's gap by 0.05 eV (3%).", "The host was relaxed with its symmetry kept. On a coarser k-mesh that both codes took, VASP's gap with the supercell's PAW files differs from our DFT code's in HSE06 by +0.003 eV (+0.1%), and in DD-RSH-CAM by +0.011 eV (+0.5%).", "DD-RSH-CAM's share of exact exchange comes from the electronic permittivity in r²SCAN, and wasn't made self-consistent. Fitted to the screening in the random-phase approximation on r²SCAN's bands, its inverse range is 1.22 Å⁻¹.", "The search can still miss a lower structure. In 91 settled defects of a random sample, twelve further random starting structures at each charge that they held lowered the least energy at some Fermi level by over 0.1 eV in 11, in r²SCAN's first supercell. The median of those falls was 0.4 eV (17% of the gap), and the largest 1.9 eV. Counting unstable charges too, 27 of 424 states fell by over 0.1 eV. This record's values include no such further random structures.", "To scale any error here, 0.1 eV is 4.4% of this crystal's gap in HSE06. The tests and other runs of ours that the methods' notes cite mostly used earlier builds of the programs."], "on r²SCAN": ["Aligned by the mean electrostatic potential, HSE06's valence-band top lies 0.27 eV below r²SCAN's, and its conduction-band bottom 0.08 eV above r²SCAN's, whose gap is 1.92 eV with the supercell's settings. Unless it is said below, a deep level stays put while those edges move, so its depth changes by that edge's shift.", "With r²SCAN, VASP also relaxed the states that are stable or nearly so in a larger supercell, of 96 atoms whose images lie 13.9 Å apart, and corrected them likewise. That changed their energies by +0.02 eV at 0, 0.00 eV at −1 and −0.11 eV at −2. One more state was run in that cell, but at a charge of +1, a carrier that was held in the first cell didn't stay localised there by our test, which can be too strict, so its energy is less sure. The results include those changes, while the structures and the relaxation that follows a capture are the first cell's. Any other charge takes the change of the nearest one that was repeated. Counting from the valence-band top, the first cell alone gave (0/−1) at 1.14 eV. A still larger cell might move (−1/−2) by up to as much again, either way.", "No positive state was found to be stable in the gap (though the crossing (+1/0) lies only 0.04 eV inside the valence band).", "At a charge of −1, with four unpaired electrons and 93% of the atoms' spin on one Fe, it has 4 P at 2.36 Å, where Al had 4 P at 2.39 Å. At a charge of −2, with three unpaired electrons and 96% of the atoms' spin on one Fe, it has 4 P at 2.33 Å, where Al had 4 P at 2.39 Å. At a charge of 0, with five unpaired electrons and 86% of the atoms' spin on one Fe, it has 4 P at 2.35 Å, where Al had 4 P at 2.39 Å.", "These energies put the crystal 14 meV per atom above its competing phases of other formulas, which is within the functional's error, so it is taken as level with them, which narrows the chemical potentials' range or fixes them.", "At a charge of 0 the defect can capture an electron from the conduction-band bottom, which frees 1.15 eV. The atoms then move, by 1.0 amu^½ Å in mass-weighted distance, and give 0.14 eV to phonons, so the emission peaks at 1.01 eV. Of that relaxation, 0.06 eV is the correction for the cell's size, mostly for the ions' polarisation beyond it. The motion and its forces are only those within the cell. By the forces that set off that motion, the phonons' mean energy is 35 meV, and so the Huang–Rhys factor is 4.1. That makes the band 0.17 eV wide at half its height in the cold, and 0.22 eV at 300 K. The two states' parabolas cross 1.8 eV up, which is the classical barrier to capture without light. Any error in HSE06's gap passes into these energies. Stiff modes rule the phonons' mean energy, so the Huang–Rhys factor is a lower bound. This isn't the light of a transition within Fe's own d or f shells, which wasn't calculated. In our tests of an earlier version of this method in GaN, emission peaks were 0.15 to 0.9 eV too low, or 4 to 26% of its gap.", "Where Fe has a partly filled d or f shell, its levels are less sure, since r²SCAN misplaces such a shell. That near the conduction-band bottom, and at so high a charge, (−1/−2) may not lie in the gap at all, given the error of the correction for the cell's size.", "The chemical potentials rest on energies at 0 K in r²SCAN, by our DFT code, of the elements, the host and any competing phases, each relaxed within its symmetry and searched for lower magnetic states in small cells. Those phases were picked from lists of known and predicted crystals by earlier calculations and learned potentials' estimates, so one may have been missed. Unmeasured cells that seem to be only the host with a little of the guest weren't counted.", "The formation energy depends only on the difference between the two chemical potentials, and other pairs may give the same."], "on HSE06": ["Our DFT code then relaxed the perfect cell and nine of the defect's structures in HSE06, on the same lattice. The perfect cell's atoms hardly moved. The valence-band top and the gap of 2.27 eV are HSE06's by our DFT code for the crystal's own cell, whose atoms were relaxed likewise, but on a k-mesh and with its symmetry kept. That hardly changed the gap.", "At each structure's end our DFT code searched for a lower electronic state, with the net spin free. The atoms were held in that search, so it can miss a state that is lower only once they have moved. For the states that count it found none more than 0.03 eV lower.", "With r²SCAN, VASP also relaxed the states that are stable or nearly so in a larger supercell, of 96 atoms whose images lie 13.9 Å apart, and corrected them likewise. That changed their energies by +0.02 eV at 0, 0.00 eV at −1 and −0.11 eV at −2. One more state was run in that cell, but at a charge of +1, a carrier that was held in the first cell didn't stay localised there by our test, which can be too strict, so its energy is less sure. HSE06 wasn't run in that cell, and its energies at those charges are given the same changes. A still larger cell might move a level by up to as much again, either way. Any other charge takes the change of the nearest one that was repeated.", "As the Fermi level rises through the gap, the defect's charge goes from 0 to −1. (0/−1) lies 0.74 eV above the valence-band top and 1.53 eV below the conduction-band bottom. No positive state was found to be stable in the gap (though the crossing (+1/0) lies only 0.27 eV inside the valence band).", "Counting from the valence-band top, the study from r²SCAN's energies, in the same gap, has (0/−1) at 1.11 eV; (−1/−2) at 2.17 eV.", "At a charge of −1, with four unpaired electrons and 88% of the atoms' spin on one Fe, it has 4 P at 2.40 Å, where Al had 4 P at 2.39 Å. At a charge of 0, with five unpaired electrons and 78% of the atoms' spin on one Fe, it has 4 P at 2.38 Å, where Al had 4 P at 2.39 Å.", "The defect's own relaxation in HSE06 gained 0.12 eV at +3, 0.06 eV at +2, 0.09 eV at +1, 0.02 eV at 0, 0.07 eV at −1 and 0.02 eV at −2.", "At a charge of 0 the defect can capture an electron from the conduction-band bottom, which frees 1.53 eV. The atoms then move, by 1.0 amu^½ Å in mass-weighted distance, and give 0.15 eV to phonons, so the emission peaks at 1.38 eV. Of that relaxation, 0.06 eV is the correction for the cell's size, mostly for the ions' polarisation beyond it. The motion and its forces are only those within the cell. By the forces that set off that motion, the phonons' mean energy is 39 meV, and so the Huang–Rhys factor is 3.7. That makes the band 0.18 eV wide at half its height in the cold, and 0.22 eV at 300 K. The two states' parabolas cross 3.2 eV up, which is the classical barrier to capture without light. Any error in HSE06's gap passes into these energies. Stiff modes rule the phonons' mean energy, so the Huang–Rhys factor is a lower bound. This isn't the light of a transition within Fe's own d or f shells, which wasn't calculated. This hybrid's light, as it's calculated here, wasn't checked against measurement.", "Where Fe has a partly filled d or f shell, its levels are less sure, since its starting structures and spins come from semilocal functionals, and a hybrid too can misplace such a shell."], "on DD-RSH-CAM": ["Our DFT code then relaxed the perfect cell and nine of the defect's structures in DD-RSH-CAM, on the same lattice. The perfect cell's atoms moved by up to 0.01 Å, which gained 0.00 eV, and the defect's structures were given the same moves beforehand. The valence-band top and the gap of 2.38 eV are DD-RSH-CAM's by our DFT code for the crystal's own cell, whose atoms were relaxed likewise, but on a k-mesh and with its symmetry kept. That hardly changed the gap. DD-RSH-CAM's share of exact exchange falls from 100% at short range to 12% at long range, which is the inverse of the crystal's electronic permittivity, and is half way between at 0.4 Å.", "At each structure's end our DFT code searched for a lower electronic state, with the net spin free. The atoms were held in that search, so it can miss a state that is lower only once they have moved. At a charge of +2 it found a state 0.46 eV lower, with a net moment of 3.0 μB, which isn't counted, since a carrier is in a band or a wide orbital there, which gains too much by exchange with itself in so small a cell. At a charge of −2 it found a state 0.54 eV lower, with a net moment of 3.0 μB, which isn't counted, since a carrier is in a band or a wide orbital there, which gains too much by exchange with itself in so small a cell.", "With r²SCAN, VASP also relaxed the states that are stable or nearly so in a larger supercell, of 96 atoms whose images lie 13.9 Å apart, and corrected them likewise. That changed their energies by +0.02 eV at 0, 0.00 eV at −1 and −0.11 eV at −2. One more state was run in that cell, but at a charge of +1, a carrier that was held in the first cell didn't stay localised there by our test, which can be too strict, so its energy is less sure. DD-RSH-CAM wasn't run in that cell, and its energies at those charges are given the same changes. A still larger cell might move a level by up to as much again, either way. Any other charge takes the change of the nearest one that was repeated.", "As the Fermi level rises through the gap, the defect's charge goes from 0 to −1. (0/−1) lies 0.83 eV above the valence-band top and 1.54 eV below the conduction-band bottom. No positive state was found to be stable in the gap (though the crossing (+1/0) lies only 0.23 eV inside the valence band).", "Counting from the valence-band top, the study from r²SCAN's energies, in HSE06's gap of 2.3 eV, has (0/−1) at 1.11 eV; (−1/−2) at 2.17 eV. That puts (0/−1) 1.15 eV and (−1/−2) 0.10 eV below HSE06's conduction-band bottom.", "At a charge of −1, with four unpaired electrons and 94% of the atoms' spin on one Fe, it has 4 P at 2.46 Å, where Al had 4 P at 2.39 Å. At a charge of 0, with five unpaired electrons and 85% of the atoms' spin on one Fe, it has 4 P at 2.41 Å, where Al had 4 P at 2.39 Å.", "In DD-RSH-CAM some of the charge is in a band at a charge of +3, so that state is left out.", "The defect's own relaxation in DD-RSH-CAM gained 1.12 eV at +2, 0.21 eV at +1, 0.08 eV at 0, 0.21 eV at −1 and 0.09 eV at −2.", "At a charge of 0 the defect can capture an electron from the conduction-band bottom, which frees 1.54 eV. The atoms then move, by 1.1 amu^½ Å in mass-weighted distance, and give 0.18 eV to phonons, so the emission peaks at 1.36 eV. Of that relaxation, 0.06 eV is the correction for the cell's size, mostly for the ions' polarisation beyond it. The motion and its forces are only those within the cell. By the forces that set off that motion, the phonons' mean energy is 41 meV, and so the Huang–Rhys factor is 4.5. That makes the band 0.20 eV wide at half its height in the cold, and 0.25 eV at 300 K. The two states' parabolas cross 2.5 eV up, which is the classical barrier to capture without light. Any error in DD-RSH-CAM's gap passes into these energies. Stiff modes rule the phonons' mean energy, so the Huang–Rhys factor is a lower bound. This isn't the light of a transition within Fe's own d or f shells, which wasn't calculated. This hybrid's light, as it's calculated here, wasn't checked against measurement.", "Where Fe has a partly filled d or f shell, its levels are less sure, since its starting structures and spins come from semilocal functionals, and a hybrid too can misplace such a shell."]}, "run_times": ["HSE06 single point, with a search for lower states, in our DFT code, 2 runs (48 atoms): 112 to 721 s each on 8 vCPUs (AMD EPYC, Intel Xeon).", "HSE06 relaxation, with a search for lower states, in our DFT code, 10 runs (48 atoms): 157 to 835 s each on 8 vCPUs (AMD EPYC, Intel Xeon).", "HSE06 band edges of the host in our DFT code, 2 runs (4 atoms): 9 to 10 s each on 16 vCPUs (Intel Xeon).", "HSE06 relaxation of the host's own cell in our DFT code (4 atoms): 10 s on 8 vCPUs (Intel Xeon).", "DD-RSH-CAM single point, with a search for lower states, in our DFT code, 2 runs (48 atoms): 168 to 609 s each on 8 vCPUs (AMD EPYC).", "DD-RSH-CAM relaxation, with a search for lower states, in our DFT code, 10 runs (48 atoms): 78 to 2,403 s each on 8 vCPUs (AMD EPYC, Intel Xeon).", "DD-RSH-CAM band edges of the host in our DFT code, 2 runs (4 atoms): 7 to 12 s each on 16 vCPUs (AMD EPYC, Intel Xeon).", "DD-RSH-CAM relaxation of the host's own cell in our DFT code (4 atoms): 28 s on 8 vCPUs (Intel Xeon).", "HSE06 single point of a reference in our DFT code, 2 runs (1 atoms): 7 to 43 s each on 8 vCPUs (AMD EPYC).", "r²SCAN single point, with a search for lower states, in our DFT code, 4 runs (48 atoms): 45 to 212 s each on 8 vCPUs (AMD EPYC, Intel Xeon).", "r²SCAN single point of a reference in our DFT code, 2 runs (1 atoms): 3 to 4 s each on 8 vCPUs (AMD EPYC)."]}